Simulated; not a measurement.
{"formula": "Sr3Ga4Al2", "space_group": "P-6m2", "property": "orbital make-up of the electronic states", "method": {"name": "r²SCAN, with Löwdin's projections of the states", "program": "our DFT code", "known_error": "In our tests on 61 crystals, our DFT code and VASP agreed within 0.05 eV on a centre and 1 point on a share nine times in ten, but another choice of orbitals often changes a share by 10 to 60% of itself, and typically moves a centre by 0.1 eV, or by 0.3 for an early metal's d and 0.7 for a metal's p."}, "notes": ["Our DFT code projects the states on free atoms' orbitals, made orthogonal by Löwdin's method, and our own script averages over energy, so counts and shares are approximate.", "A shell's centre is the mean energy of the middle 80% of its filled states, over all its element's atoms, and its marks are the means around their 10% and 90% points. Its count includes its share of the bonds, so a formally empty shell has one too.", "Energies are from the Fermi level, and states are counted down to −17 eV. A shell may have gaps between its marks, so its centre is a mean and needn't be a level. Weight in a distant band can pull a mark far out, and the centre too.", "Densities of states are of both spins, and are converged to about 5%, except beside narrow peaks and in dips. Those at the Fermi level are averaged over about 0.1 eV, so beside a steep edge they take in its tail.", "The rest of the states lies in shells that aren't named, such as most elements' outer s, or in no orbital, as between the atoms. Most metals' empty p shells aren't projected on, so their neighbours' counts and shares take in part of that weight.", "The empty d shell of Sr is projected on for the shares, and not for the counts.", "The d shell of Sr is wide enough to take in part of the neighbours' states, so its weight at the Fermi level can be too high."], "structure": {"cell": {"a": 4.373, "c": 28.793}, "sites": [["Sr", "2g", 0, 0, 0.0823], ["Sr", "2g", 0, 0, 0.25], ["Sr", "2g", 0, 0, 0.4146], ["Ga", "1c", "1/3", "2/3", 0], ["Ga", "1e", "2/3", "1/3", 0], ["Ga", "2h", "1/3", "2/3", 0.1661], ["Ga", "2h", "1/3", "2/3", 0.3327], ["Ga", "2i", "2/3", "1/3", 0.332], ["Al", "1d", "1/3", "2/3", 0.5], ["Al", "1f", "2/3", "1/3", 0.5], ["Al", "2i", "2/3", "1/3", 0.1662]], "relaxed_in": "r²SCAN", "starting_structure": "a calculated one from the Alexandria database"}, "values": {"filled_shells": {"Ga 4s": {"electrons_per_atom": 1.1, "centre_eV": -6.4, "lower_mark_eV": -8.4, "upper_mark_eV": -2.9}, "Ga 4p": {"electrons_per_atom": 2.6, "centre_eV": -2.01, "lower_mark_eV": -6.0, "upper_mark_eV": -0.4}, "Al 3p": {"electrons_per_atom": 2.5, "centre_eV": -1.92, "lower_mark_eV": -5.9, "upper_mark_eV": -0.4}}, "states_at_the_fermi_level_per_eV_per_atom": 0.42, "mean_states_per_eV_per_atom_in_ranges_from_the_fermi_level": {"−1.5 to 0 eV": 0.64, "−0.3 to 0 eV": 0.49, "0 to 0.3 eV": 0.37, "0 to 1.5 eV": 0.34}, "shares_at_the_fermi_level_percent": {"Ga 4p": 41, "Sr 4d": 33, "Al 3p": 23, "the rest": 3}, "states_at_the_fermi_level_per_eV_per_atom_of_its_element": {"Sr 4d": 0.41, "Ga 4s": 0.005, "Ga 4p": 0.38, "Al 3p": 0.43}}, "ground_state": {"method": "r²SCAN", "program": "our DFT code", "energy_above_hull_meV_per_atom": 13, "magnetic_order": "none"}, "notes_on_the_results": {"notes": ["Within 1.5 eV of the Fermi level the density of states, per eV and atom and averaged over about 0.1 eV, is highest (0.77) at −0.75 eV. It stays above half of that from −2.18 to +0.13 eV, which reaches beyond those 1.5 eV. Within 1.5 eV of the Fermi level it is lowest (0.28) at +0.40 eV."]}, "run_times": {"this_property": ["Our DFT code, r²SCAN single point with density of states, 2 runs (18 atoms, 243 k-points, 867-point k-mesh for the density of states): 71 to 83 s each on 16 vCPUs (AMD EPYC).", "Of these, the runs added for the analysis of the shells (methods run: r²SCAN) used 22 vCPU-minutes.", "Of these, the runs added for the analysis of the Fermi level (methods run: r²SCAN) used 19 vCPU-minutes.", "A calculation may also rest on runs that weren't added for it."]}}